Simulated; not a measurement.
{"formula": "CrSnSbO6", "space_group": "P4_2nm", "property": "Mössbauer parameters", "of": {"nucleus": "119Sn"}, "method": {"name": "r²SCAN", "program": "dft", "known_error": "In our tests its isomer shifts missed 27 measured ones by 0.12 mm/s on average, and its splittings were typically a quarter off, and too large for tin(II)."}, "notes": ["Those differ slightly, which adds to the error of any difference between the runs, and can by itself fail a check.", "The parameters are for atoms at rest. Velocities are for the γ ray of 23.87 keV. They are calculated without the U, on the structure and in the magnetic order that r²SCAN+U gave. The splitting has the sign of eQVzz, for the excited level's tabulated quadrupole moment Q of −132 mb (Stone, IAEA, INDC(NDS)-0833, 2021).", "The hyperfine field rests on the calculated magnetic order, leaves out its orbital and dipolar parts, and isn't given as a value. At Sb in Pd₂MnSb it was 15% too large (Phys. Rev. C 13, OSTI 7362589).", "The isomer shift is against CaSnO₃ or SnO₂, from the density at the nucleus by a straight line that is fitted to the measured shifts of 27 sites. How well it ranks similar crystals hasn't been tested.", "Spin–orbit coupling is left out, which can move the gradients at and beside Sn and Sb. In our tests it moved some heavy elements' by next to nothing, and Bi's in Bi₂Se₃ by over half.", "The gradients are those of the magnetic state, whose order, uneven filling of the orbitals or slight distortion can give a site a gradient or an asymmetry that the structure's symmetry forbids.", "The remaining notes are on the crystal's structure and ground state.", "In our tests on oxides, the gap in r²SCAN with a U missed measured ones by 0.5 eV on average, and was about as often too wide as too narrow.", "r²SCAN+U can choose the wrong magnetic order, or give one to a crystal that really has none."], "structure": {"cell": {"a": 4.654, "c": 9.33}, "sites": [["Cr", "2a", 0, 0, 0], ["Sn", "2a", 0, 0, 0.3325], ["Sb", "2a", 0, 0, 0.666], ["O", "4c", 0.1884, 0.1884, 0.8322], ["O", "4c", 0.197, 0.197, 0.5044], ["O", "4c", 0.1973, 0.1973, 0.1627]], "relaxed_in": "r²SCAN+U (U = 1 eV on Cr)", "starting_structure": "a calculated one from the Materials Project"}, "values": {"sites": {"Sn": {"isomer_shift_mm_per_s": 0.07, "quadrupole_splitting_mm_per_s": -0.48, "Vzz_1e21_V_per_m2": 5.29, "asymmetry": 0.79, "Vzz_axis": "at right angles to c", "contact_hyperfine_field_T": null}}}, "ground_state": {"method": "r²SCAN+U", "program": "dft", "energy_above_hull_meV_per_atom": 0, "magnetic_order": "antiferromagnetic"}, "notes_on_the_results": {"notes": ["At Sn the calculation gives a contact hyperfine field of size 11.2 T.", "By Löwdin's projections, Sn's valence shell holds 0.81 s and 1.45 p electrons, of which the p orbital along the axis of Vzz holds 0.47 electrons, and the two across it 0.49 each on average. These counts move charge from anions to cations, so they compare only between sites with like neighbours, and to about 0.03 electron. In our tests an imbalance of under 0.2 electron followed the gradient poorly. In a few test crystals an s electron was worth about +3.6 mm/s of shift, and a p electron −0.4."]}, "run_times": {"this_property": ["r²SCAN single point, 2 runs (36 atoms, spin-polarised): 15 s (24 k-points) and 59 s (90 k-points) on 16 vCPUs (AMD EPYC).", "r²SCAN single point with electric field gradients (36 atoms, 90 k-points, spin-polarised): 65 s on 16 vCPUs (AMD EPYC).", "r²SCAN single point (36 atoms, 90 k-points, spin-polarised): 95 s on 16 vCPUs (AMD EPYC).", "Together these used 62 vCPU-minutes."]}}